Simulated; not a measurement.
{"formula": "C14H14MnN10", "space_group": "P2_1/c", "property": "surface energy and band edges", "of": {"face": "(1 1 -1)", "terminations": ["N (out of HN), with HN2 (out of CH3N3) at 0.36 Å, 2 Mn at 0.62 Å, CH2N3 (out of CH3N3) at 0.93 Å and HN at 1.25 Å beneath it as cut", "H (out of CH3N3), with CH2N (out of CH3N3) at 0.78 Å, H (out of HN) at 1.06 Å and CH at 1.27 Å beneath it as cut"]}, "method": {"name": "r²SCAN+rVV10 on a slab", "program": "dft"}, "notes": ["The cut isn't flat, but goes round some atoms.", "The cut breaks 2.8 Mn–N (2.14 to 2.25 Å) bonds per nm², for the two new faces together.", "The slab's two sides differ, so its energy and stress are their means, and any pair of numbers is in the order of the terminations.", "The slab is bare and stoichiometric. A learned potential (PET-OMat) chose its cut.", "The remaining notes are on the crystal's structure and ground state.", "r²SCAN makes azides too stable beside N₂. So an azide can seem stable though the real one would release energy by giving off N₂.", "Without a U, the gap in r²SCAN+rVV10 of a compound with moments on an open d shell can be several times too narrow.", "r²SCAN+rVV10 can choose the wrong magnetic order, or give one to a crystal that really has none."], "caution": "Some of these results are doubtful; see the notes after them.", "structure": {"cell": {"a": 12.045, "b": 8.466, "c": 7.835, "beta": 101.79}, "sites": [["Mn", "2a", 0, 0, 0], ["C", "4e", 0.1325, 0.1781, 0.5375], ["C", "4e", 0.2095, 0.0654, 0.6166], ["C", "4e", 0.2443, 0.1198, 0.1709], ["C", "4e", 0.3079, 0.1135, 0.7317], ["C", "4e", 0.3254, 0.2235, 0.2552], ["C", "4e", 0.3732, 0.6733, 0.2802], ["C", "4e", 0.388, 0.5026, 0.328], ["N", "4e", 0.0502, 0.5949, 0.758], ["N", "4e", 0.0806, 0.7126, 0.8313], ["N", "4e", 0.1115, 0.6722, 0.4112], ["N", "4e", 0.1475, 0.167, 0.0656], ["N", "4e", 0.4645, 0.055, 0.9534], ["H", "4e", 0.0555, 0.1421, 0.4486], ["H", "4e", 0.1905, 0.5583, 0.0916], ["H", "4e", 0.2548, -0.0069, 0.1875], ["H", "4e", 0.2943, 0.7158, 0.3134], ["H", "4e", 0.3649, 0.6901, 0.1399], ["H", "4e", 0.4015, 0.1803, 0.3406], ["H", "4e", 0.4442, 0.7423, 0.3498]], "relaxed_in": "r²SCAN+rVV10", "starting_structure": "a measured one from the Crystallography Open Database", "slab": {"atoms": 234, "thickness_A": 16.4, "surface_cell": {"a": 11.54, "b": 12.96, "gamma": 106.4}}}, "values": {"mean_surface_energy_J_per_m2": null, "ionisation_energy_eV": null, "electron_affinity_eV": null}, "ground_state": {"method": "r²SCAN+rVV10", "program": "dft", "energy_above_hull_meV_per_atom": 280, "magnetic_order": "antiferromagnetic"}, "notes_on_the_results": {"notes": ["As cut, the slab seems to have an electric field inside, from a polar cut or from charge that passes between its sides, and it wasn't relaxed. Another termination of this face needn't have one. Such a field tilts a slab's levels, and makes its energy depend on its thickness. So its figures are unreliable, and none is given as a value.", "The remaining notes are on the crystal's structure and ground state.", "Its volume ends 8% smaller than in the measured structure from which it began."], "on_the_method": {"known_error": "None applies, since it gives no value."}}, "run_times": {"this_property": ["The learned potential PET-OMat, first guess at the structure, which DFT may not use (78 atoms): 46 s on 4 vCPUs (AMD EPYC).", "The learned potential PET-OMat, screening and relaxations of candidate slabs, 5 runs: from 9 s (at most 96 atoms) to 26 min (at most 200 atoms, 8 faces) on 16 vCPUs (AMD EPYC), summing to 55 min.", "r²SCAN+rVV10 single point, 13 runs (spin-polarised): from 16 s (78 atoms, 6 k-points, cell with vacuum) to 13 min (234 atoms, 9 k-points, cell with vacuum) on 16 vCPUs, summing to 57 min.", "r²SCAN+rVV10 single point (234 atoms, 25 k-points, spin-polarised, cell with vacuum): 15 min on 32 vCPUs (Intel Xeon).", "r²SCAN+rVV10 relaxation in a fixed cell, 4 runs (spin-polarised, cell with vacuum): from 2.9 min (78 atoms, 9 k-points, 9 steps) to 8.6 min (156 atoms, 6 k-points, 21 steps) on 16 vCPUs, summing to 23 min.", "r²SCAN+rVV10 single point with band energies, 3 runs (spin-polarised): from 12 s (78 atoms, 12 k-points, bands at 1 k-point) to 8.2 min (156 atoms, 16 k-points, bands at 20 k-points, cell with vacuum) on 16 vCPUs, summing to 9.0 min.", "HSE06 single point with band energies (78 atoms, 12 k-points, bands at 4 k-points, spin-polarised): 2.5 min on 32 vCPUs (Intel Xeon).", "HSE06 single point (78 atoms, 6 k-points, spin-polarised, cell with vacuum): 2.9 min on 16 vCPUs (AMD EPYC).", "Together these used 49 vCPU-hours.", "These runs were for 4 cuts of its faces together."]}}